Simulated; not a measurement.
{"formula": "Tl5PaS4", "space_group": "C2/m", "property": "relaxed structure and formation energy", "method": {"name": "r²SCAN+rVV10", "program": "dft", "known_error": "On compounds of Pa to Cm in our tests, with or without rVV10, it missed over 50 measured formation enthalpies by 0.07 to 0.08 eV per atom and 147 volumes by 2.2% on average. Its competing phases and elements may have used any of our builds. Put on one zero, their energies agreed within 0.13 meV per atom in nine of ten, but about one magnetic run in fifty ended in another state."}, "notes": ["The values with spin–orbit coupling rest on a further run, with no atom moved and the spins started along c. All the others leave it out. With Pa to Cm we haven't tested the coupling's effect on the formation energy against measurement, and it can differ much between functionals and between programs.", "The hull is built from a list of measured and predicted phases of these elements, in the same method. Most of those were relaxed by a learned potential and then loosely by DFT, which in a few left the potential's cell as it was.", "In our tests the cohesive energies of Th to Cm missed by up to 1 eV per atom.", "Without spin–orbit coupling, which lowers free atoms of Tl, Pb, Bi and Po, the cohesive energy is too high.", "The states at the Fermi level are averaged over about 0.1 eV.", "A label such as Tl1 counts that element's sites, in the structure's order.", "The formation energy is relative to hcp Tl, tetragonal Pa and orthorhombic S₈.", "Our list of phases has no other structure of this formula, so none was compared.", "Few compounds of Pa have been made, so a missing competing phase is likelier than usual.", "A partly filled 5f shell has several states in r²SCAN, and a calculation can end in one that is up to 0.1 eV per atom above the lowest, with another gap and another ranking of the magnetic orders.", "The moments on protactinium are the spins alone, without the orbital moment, which opposes the spin and is usually as large or larger. The real moments on protactinium, and their order, may be quite different, or they may vanish.", "Protactinium has no stable isotope, so this crystal is radioactive.", "r²SCAN+rVV10 can give a metal moments that are too large, or that the real one lacks, and can choose the wrong order."], "caution": "Some of these results are doubtful; see the notes after them.", "structure": {"cell": {"a": 17.859, "b": 4.12, "c": 8.405, "beta": 113.32}, "sites": [["Tl", "2a", 0, 0, 0], ["Tl", "4i", 0.2919, 0, 0.1855], ["Tl", "4i", 0.3541, 0, 0.7311], ["Pa", "2c", 0, 0, 0.5], ["S", "4i", 0.1592, 0, 0.5438], ["S", "4i", 0.4664, 0, 0.2615]], "relaxed_in": "r²SCAN+rVV10", "before_relaxation": {"source": "a calculated one from the Alexandria database", "space_group": "C2/m", "cell": {"a": 18.388, "b": 4.072, "c": 8.557, "beta": 105.76}, "sites": [["Tl", "2a", 0, 0, 0], ["Tl", "4i", 0.328, 0, 0.1595], ["Tl", "4i", 0.3385, 0, 0.6952], ["Pa", "2c", 0, 0, 0.5], ["S", "4i", 0.1506, 0, 0.5693], ["S", "4i", 0.4932, 0, 0.2844]]}}, "values": {"formation_energy_eV_per_atom": -0.8, "energy_above_hull_meV_per_atom": 73, "cohesive_energy_eV_per_atom": 3.89, "band_gap_eV": 0.0, "states_at_fermi_level_per_eV_per_atom": 0.23, "unenhanced_sommerfeld_coefficient_mJ_per_K2_per_mol_of_atoms": 0.53, "density_g_per_cm3": 8.08, "volume_Å3_per_atom": 28.4, "magnetic_order": "antiferromagnetic", "kind_of_order_is_decided_in_this_method": false, "net_moment_μB_per_formula_unit": 0.0, "formation_energy_with_spin_orbit_eV_per_atom": -0.751, "band_gap_with_spin_orbit_eV": 0.0, "states_at_fermi_level_with_spin_orbit_per_eV_per_atom": 0.31, "dimensions_of_bonding": 3, "is_polar": false, "nearest_neighbours_Å": {"Pa–S": 2.72, "Tl–S": 2.92}, "neighbours": {"Tl1": "4 S at 3.24 Å and 4 Tl at 3.39 Å", "Tl2": "3 S (1 at 2.92 and 2 at 2.93 Å) and 4 Tl (2 at 3.54 and 2 at 3.60 Å)", "Tl3": "4 S (2 at 3.03, 1 at 3.18 and 1 at 3.20 Å) and 4 Tl (2 at 3.39 and 2 at 3.60 Å)", "Pa": "6 S (2 at 2.72 and 4 at 2.77 Å) [PaS₆ octahedron, angles 84 to 96°]", "S1": "1 Pa at 2.72 Å and 5 Tl (2 at 2.93, 2 at 3.03 and 1 at 3.20 Å)", "S2": "2 Pa at 2.77 Å and 4 Tl (1 at 2.92, 1 at 3.18 and 2 at 3.24 Å)"}, "lowest_mixture_of_other_formulas": [{"formula": "Tl4PaS4", "space_group": "C2/m", "share_of_atoms": 0.9, "formation_energy_eV_per_atom": -0.97, "structure_is_by_analogy": true}, {"formula": "Tl", "share_of_atoms": 0.1}], "energy_above_that_mixture_meV_per_atom": 73}, "notes_on_the_results": {"notes": ["DFT reaches this structure both by itself and after a learned potential has taken the relaxation's first steps. No distortion of lower symmetry was looked for, except any that an order of spins or orbitals brings, so the crystal may be unstable against one.", "The crystal's relaxation moved far from the starting structure.", "Through its 4 S, Tl1 shares edges with 2 Tl and 2 Pa, and corners with 8 Tl (Tl–S–Tl 64 to 109°) and 4 Pa. Through its 3 S, Tl2 shares edges with 1 Tl and 2 Pa, and corners with 9 Tl (Tl–S–Tl 72 to 169°). Through its 4 S, Tl3 shares edges with 3 Tl and 2 Pa, and corners with 9 Tl (Tl–S–Tl 64 to 169°) and 1 Pa. Through its 6 S, Pa shares edges with 10 Tl and 2 Pa, and corners with 6 Tl.", "The magnetic order is undecided, since the lowest states are too close to rank with confidence.", "It has no gap, as the valence and conduction bands overlap, by at least 0.26 eV. r²SCAN puts the filled 5f levels of protactinium too high and the empty ones too low, which can close a gap.", "With spin–orbit coupling it has no gap, as the valence and conduction bands overlap by at least 0.22 eV. Without it there is none, as they overlap by at least 0.26 eV. The two overlaps come from different k-points, so a change in them needn't all be the coupling's."]}, "run_times": {"relaxation_and_ground_state": ["The learned potential PET-MAD, first guess at the structure, which DFT may not use (10 atoms): 16 s on 4 vCPUs (AMD EPYC).", "r²SCAN+rVV10 single point, 2 runs (10 atoms, 36 k-points, spin-polarised): 16 to 17 s each on 4 vCPUs (Intel Xeon).", "r²SCAN+rVV10 single point, 24 runs (light settings): from 7 s (10 atoms, 135 k-points) to 65 s (20 atoms, 60 k-points, spin-polarised) on 16 vCPUs, summing to 9.1 min.", "r²SCAN+rVV10 relaxation, 15 runs (spin-polarised): from 7 s (10 atoms, 60 k-points, 2 steps) to 7.2 min (40 atoms, 48 k-points, 11 steps) on 16 vCPUs, summing to 36 min.", "r²SCAN+rVV10 single point with band energies, 3 runs (20 atoms, 240 k-points, spin-polarised): from 2.2 min (bands at 50 k-points) to 3.4 min (bands at 196 k-points) on 16 vCPUs (Intel Xeon), summing to 7.8 min.", "r²SCAN+rVV10 single point with density of states (20 atoms, 36 k-points, 288-point k-mesh for the density of states, spin-polarised): 76 s on 16 vCPUs (Intel Xeon).", "r²SCAN+rVV10+SOC single point with density of states (20 atoms, 36 k-points, 288-point k-mesh for the density of states): 5.8 min on 16 vCPUs (Intel Xeon).", "r²SCAN+rVV10+SOC single point with band energies (20 atoms, 36 k-points, bands at 10 k-points): 2.0 min on 16 vCPUs (Intel Xeon).", "Together these used 16 vCPU-hours."]}}